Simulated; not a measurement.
{"formula": "Ag2CdSnTe2Se2", "space_group": "Fmm2", "property": "surface energy and work function", "of": {"face": "(1 1 1)", "terminations": ["half a plane of Cd, with Se at 0.80 Å beneath it as cut", "half a plane of Cd, with Te at 0.64 Å beneath it as cut"]}, "method": {"name": "r²SCAN+rVV10 on a slab", "program": "dft", "known_error": "In our r²SCAN tests, work functions were 0.2 eV too low on average and up to 0.7 (37 faces of 16 crystals), and five elements' mean surface energies within 21% of measurement; compounds' are untested."}, "notes": ["The surface stress is rough: in our test on one face of a metal, it went from 0.8 to 1.9 N/m with the mesh and the thickness.", "The cut leaves half of one plane on each side, and a face that ends in a whole plane can have very different values.", "The cut breaks 2.3 Ag–Se (2.62 Å), 2.3 Ag–Te (2.76 Å), 2.3 Cd–Se (2.69 Å) and 2.3 Cd–Te (2.83 Å) bonds per nm², for the two new faces together.", "The slab's two sides differ, so its energy and stress are their means, and any pair of numbers is in the order of the terminations.", "The slab is bare and stoichiometric. A learned potential (PET-OMat) chose its cut and starting positions, from which r²SCAN+rVV10 relaxed it, with its middle held. A reconstruction may have been missed, and no other thickness was tried.", "The values leave out spin–orbit coupling.", "The remaining notes are on the crystal's structure and ground state.", "r²SCAN+rVV10 puts Cu's and Ag's filled d levels too high, so such a compound's gap is typically 0.6 to 1.1 eV too narrow, and can close."], "caution": "Some of these results are doubtful; see the notes after them.", "structure": {"cell": {"a": 8.651, "b": 8.917, "c": 12.577}, "sites": [["Ag", "8b", 0.25, 0.25, 0], ["Cd", "4a", 0, 0, 0.227], ["Sn", "4a", 0, 0, 0.733], ["Te", "8c", 0, 0.2483, 0.8635], ["Se", "8d", 0.2396, 0, 0.6099]], "relaxed_in": "r²SCAN+rVV10", "starting_structure": "a calculated one from the Open Quantum Materials Database", "slab": {"atoms": 48, "thickness_A": 16.7, "surface_cell": {"a": 7.63, "b": 11.74, "gamma": 103.4}}}, "values": {"mean_surface_energy_J_per_m2": 0.44, "work_function_eV": null, "mean_tensile_surface_stress_averaged_over_directions_N_per_m": -0.1, "outer_atoms_move_out_from_slab_middle_A": [{"Cd": -1.97}, {"Cd": -1.51}]}, "ground_state": {"method": "r²SCAN+rVV10", "program": "dft", "energy_above_hull_meV_per_atom": 49, "magnetic_order": "none"}, "notes_on_the_results": {"notes": ["The crystal has next to no gap, but the slab has one of 0.54 eV, and its Fermi level is taken at the middle of that. So its levels are unreliable, and aren't given as values.", "Relaxing moves Cd atoms by up to 2.0 Å, so the values are of a face that has rearranged, and may no longer end as it was cut."]}, "run_times": {"this_property": ["The learned potential PET-OMat, first guess at the structure, which DFT may not use (8 atoms): 15 s on 4 vCPUs (AMD EPYC).", "The learned potential PET-OMat, screening and relaxations of candidate slabs, 3 runs (at most 112 atoms): from 30 s (1 face) to 2.9 min (13 faces) on 16 vCPUs, summing to 4.3 min.", "r²SCAN+rVV10 relaxation in a fixed cell, 5 runs (cell with vacuum): from 31 s (16 atoms, 36 k-points, 5 steps) to 8.1 min (48 atoms, 20 k-points, 10 steps) on 16 vCPUs (AMD EPYC), summing to 20 min.", "r²SCAN+rVV10 single point, 8 runs: from 42 s (8 atoms, 891 k-points) to 3.3 min (48 atoms, 40 k-points, cell with vacuum) on 16 vCPUs (AMD EPYC), summing to 15 min.", "r²SCAN+rVV10 single point with band energies, 3 runs (cell with vacuum): from 37 s (16 atoms, 81 k-points, bands at 20 k-points) to 4.9 min (48 atoms, 40 k-points, bands at 17 k-points) on 16 vCPUs (AMD EPYC), summing to 8.7 min.", "Together these used 13 vCPU-hours.", "These runs were for 5 cuts of its faces together."]}}